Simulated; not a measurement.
{"formula": "K2Zn(SeO3)2", "space_group": "R-3m", "property": "orbital make-up of the electronic states", "method": {"name": "r²SCAN, with Löwdin's projections of the states", "program": "our DFT code", "known_error": "In our tests on 61 crystals, our DFT code and VASP agreed within 0.05 eV on a centre and 1 point on a share nine times in ten, but another choice of orbitals often changes a share by 10 to 60% of itself, and typically moves a centre by 0.1 eV, or by 0.3 for an early metal's d and 0.7 for a metal's p."}, "notes": ["Our DFT code projects the states on free atoms' orbitals, made orthogonal by Löwdin's method, and our own script averages over energy, so counts and shares are approximate.", "A shell's centre is the mean energy of the middle 80% of its filled states, over all its element's atoms, and its marks are the means around their 10% and 90% points. Its count includes its share of the bonds, so a formally empty shell has one too.", "What a shell has below the lowest energy that is counted, as in the 2s bands of N, O and F, is left out, so its count can be short.", "In our tests against measurement (in arXiv:1505.05245 and arXiv:2007.11150), r²SCAN put the d states of Zn and Cd 1.6 to 3.2 eV too high.", "Energies are from the valence-band top, and states are counted down to −12 eV, or −17 for K 3p and Zn 3d. A shell may have gaps between its marks, so its centre is a mean and needn't be a level. Weight in a distant band can pull a mark far out, and the centre too.", "The shares of the highest filled and the lowest empty state are means over any states that are degenerate with them. Those within 0.3 eV can differ, since a flatter band nearby can outweigh that state.", "The rest of the states lies in shells that aren't named, such as most elements' outer s, or in no orbital, as between the atoms. At the lowest empty state it is so large that the named shells are a poor description. Most metals' empty p shells aren't projected on, so their neighbours' counts and shares take in part of that weight.", "These states are calculated without spin–orbit coupling, which would split Se 4p.", "The remaining notes are on the crystal's structure and ground state.", "The gap in r²SCAN is typically 20 to 30% too narrow, by our tests."], "structure": {"cell": {"a": 5.527, "c": 18.518}, "sites": [["K", "6c", 0, 0, 0.1942], ["Zn", "3a", 0, 0, 0], ["Se", "6c", 0, 0, 0.3687], ["O", "18h", 0.1611, 0.8389, 0.5925]], "relaxed_in": "r²SCAN", "starting_structure": "a calculated one from the Open Quantum Materials Database"}, "values": {"filled_shells": {"K 3p": {"electrons_per_atom": 6.0, "centre_eV": -11.7, "lower_mark_eV": -12.0, "upper_mark_eV": -11.4}, "Zn 3d": {"electrons_per_atom": 10.0, "centre_eV": -4.01, "lower_mark_eV": -5.2, "upper_mark_eV": -2.3}, "Se 4p": {"electrons_per_atom": 2.2, "centre_eV": -4.55, "lower_mark_eV": -6.3, "upper_mark_eV": -0.8}, "O 2p": {"electrons_per_atom": 5.0, "centre_eV": -2.34, "lower_mark_eV": -5.9, "upper_mark_eV": -0.3}}, "shares_within_0.3_eV_of_the_valence_band_top_percent": {"O 2p": 77, "Zn 3d": 7, "Se 4p": 7, "the rest": 9}, "shares_within_0.3_eV_of_the_conduction_band_bottom_percent": {"Se 4p": 45, "O 2p": 28, "the rest": 27}, "shares_of_the_highest_filled_state_percent": {"O 2p": 74, "Se 4p": 10, "Zn 3d": 4, "the rest": 12}, "shares_of_the_lowest_empty_state_percent": {"Se 4p": 26, "O 2p": 3, "the rest": 71}}, "ground_state": {"method": "r²SCAN", "program": "our DFT code", "energy_above_hull_meV_per_atom": 0, "magnetic_order": "none"}, "notes_on_the_results": {"notes": ["The highest energy at which K 3p holds most of the states is −11.39 eV, and the next band begins 0.75 eV above that."]}, "run_times": {"this_property": ["Our DFT code, r²SCAN single point with density of states (11 atoms, 6×6×6 k-mesh, 12×12×12 k-mesh for the density of states): 20 s on 16 vCPUs (Intel Xeon)."]}}